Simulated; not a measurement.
{"subject": "A step of wet etching: the Si–O bond of SiH(CH₃)₂–OSiH₃, attacked in water by HF₂⁻, with 3 further water molecules", "context": "The cluster is a free molecule that stands for one site of a silylated oxide or low-k film, with no lattice to hold it. The etchant is met in buffered and dilute HF. Clusters and etchants are crossed systematically, so this needn't be a workable etch, and one step's rate isn't a film's etch rate.", "cluster_smiles": "C[SiH:1](C)[O:2][SiH3]", "etchant_smiles": "[F-:3].F", "numbered_atoms": "1 is the centre, 2 leaves it, and 3 or an atom like it attacks. Protons on N, O, S and halogens are free to move, so the names are of the starting forms.", "total_charge": -1, "method": {"search": "A learned potential (OrbMol-v2), with a correction for the solvent that we fitted to DFT, searched at random for the complexes, intermediates and saddles, with protons passing directly or by way of the other molecules. It kept only paths on which the named etchant breaks the named bond, though a water may bind the centre too, and which leave the cluster's other bonds whole. So an attack by another of the molecules, on another bond or on a capping group may be faster. Most of that search ran on a quicker network that we taught to copy the potential, which then refined the lowest. All structures are closed shells, so no path by way of radicals, or of the solid's own electrons and holes, was searched.", "structures_and_vibrations": "B3LYP-D4 in PySCF, in a C-PCM continuum of water with SMD's radii (but at least 2 Å for metals), then converged the lowest candidates, followed each saddle downhill to both its ends by relaxations in short steps, and gave the vibrations, by differences of its forces. Its basis is def2-SVP on H to F, and def2-TZVP on heavier atoms without the main groups' f functions, with diffuse functions on N, chalcogens and halogens. Every structure, vibration and energy here is from DFT or beyond. ", "energies": "Final energies are single points by PySCF, in the def2-TZVPD basis with density fitting, in SMD's continuum of water at 25 °C, with SMD18's radii for Br and I and at least 2 Å for each metal. Elements past Kr have def2's scalar-relativistic core potentials, and there is no other relativity, no spin–orbit coupling and no counterpoise correction. The second continuum is C-PCM, with 1.2 times the van der Waals radii (1.32 Å for H, and at least 2.4 Å for metals) and no surface tensions. The values in a vacuum are on the same structures. There most ions with two or more negative charges don't bind their last electrons, which only the basis holds in. CCSD(T) is a composite estimate of its basis limit in a vacuum, with ωB97M-V's solvation energy added: Hartree–Fock in quadruple zeta, MP2's correlation extrapolated from triple and quadruple zeta (both by PySCF), and Psi4's DLPNO-CCSD(T) less its local MP2 in triple zeta, with its normal cut-offs, but for a tight one on pairs and looser ones on triples. The bases are jun-cc-pV(n+d)Z for H, B to F and Al to Cl, cc-pwCVnZ for the d block, and aug-cc-pwCVnZ less its highest diffuse shell for the heavier p block, with core potentials from Cu on. The d block's outer cores and the heavier p block's d shells are correlated, and other cores are frozen. On 14 small reactions of ours, the local approximation was 0.014 eV (0.6% of their mean size) from canonical CCSD(T) on average, and at most 0.04 eV (3%), and bound every complex a little too weakly.", "charges_and_bond_orders": "Charges, Wiberg's bond orders (both in intrinsic atomic orbitals) and frontier levels are ωB97M-V's in SMD. Atoms are numbered by their lines in that point's own structure, and angles are in degrees.", "free_energies": "A free energy adds to each method's energy the zero-point and thermal terms of a rigid rotor and harmonic oscillator, with Grimme's free-rotor entropy for soft modes, at 1 mol/L. Each state is the lowest arrangement that was found for it, with no symmetry number or entropy of conformers, so values are for one bond. Changes of conformer and of hydrogen bonds, the moves of protons away from an intermediate's centre or within the reactants' and products' complexes, and a metal's uptake of water are all taken to be fast.", "barriers_and_rates": "The barrier is the largest rise in free energy along the path, from the separate reactants, their complex, or any intermediate that is reached before that rise's top. B3LYP-D4, with estimated thermal terms, judges which minima off the path are so reached. But where such a minimum seemed deep enough to raise the barrier, and its way in lay within about 30 kJ/mol of that top, ωB97M-V at 25 °C settles it for all methods. Every method's barrier is along the path that is lowest by ωB97M-V, which needn't be its own lowest. Rates are Eyring's, with no tunnelling or recrossing. The continuum is that of pure water at 25 °C at every temperature, which is a rough stand-in for a hot or concentrated bath, and its own entropy is counted in the energy. Bringing molecules together costs a gas's entropy here, so a barrier from the separate reactants probably grows too fast with temperature, by roughly 15 kJ/mol in 100 K, and these rates give no reliable activation energy."}, "known_errors": "These calculations missed their check against measurements, in every method. On 31 measured rates of molecules in water, ωB97M-V's barriers are 13 kJ/mol (17%) off on average, which is over a hundredfold in rate. It orders 49 of 53 clearly different pairs of molecules' rates rightly, but its differences are about as far off as the measured ones are large. Against 19 etch rates of Si, Ge and their compounds, each taken as one site's barrier, it's 27 kJ/mol (30%) off, and orders only 16 of 21 clear pairs rightly, so it doesn't predict selectivities. Its 22 activation energies are 30 kJ/mol (51%) too low on average. No molecule tested an oxidation, fluoride's attack on Si, or any bond of Si or Ge but Si–O, and nothing tested HfO₂, ZrO₂, a low-k film or any III–V compound but AlN. For Si–O bonds, ωB97M-V's barriers are 13 kJ/mol (19%) too high on average for four methylsiloxanes with H₃O⁺ and OH⁻, but 30 (30%) too low against six etch rates of silica. In our own tests, three new searches in place of the one, with an earlier and less thorough way of following them up, moved 102 barriers by 4 kJ/mol (6%) on average, 13 of them by over 10, and by at most 26. Converging and vibrating the structures again in a triple-zeta basis on every atom moved 21 smaller cases' barriers by 1.2 kJ/mol (1.4%) on average, and by at most 4. The forces leave out the grid's response. Adding it, on a finer grid, moved 34 structures' free energies by 0.3 kJ/mol on average (0.4% of a typical barrier), and by at most 3.", "separate_reactants": {"about": "The zero of every level is the cluster alone at 1 mol/L, and the etchant together with its waters at 1 mol/L, each in the continuum. The etchant's waters are arranged as in a further search, for forms with fewer hydrogen bonds, whose softer vibrations lower the free energy. ", "cluster": {"centre": "Si2", "centre's_charge": 1.42, "centre's_neighbours": [{"atoms": "Si2–O4", "group": "O(Si), which leaves", "length_ang": 1.663, "bond_order": 0.71, "charge": -1.01, "hydrogen_bonds_accepted": 0}, {"atoms": "Si2–C1", "group": "CH₃", "length_ang": 1.86, "bond_order": 0.84, "charge": -0.92, "angle_from_the_leaving_atom": 109}, {"atoms": "Si2–C3", "group": "CH₃", "length_ang": 1.86, "bond_order": 0.84, "charge": -0.92, "angle_from_the_leaving_atom": 110}, {"atoms": "Si2–H9", "group": "H", "length_ang": 1.488, "bond_order": 0.89, "charge": -0.2, "angle_from_the_leaving_atom": 105}], "highest_filled_eV": -10.394, "lowest_empty_eV": 1.067}, "etchant_with_its_waters": {"molecules": "HF₂⁻ + 3 H₂O", "highest_filled_eV": -11.33, "imaginary_modes_counted_as_real_per_cm": ["52i"]}}, "mechanism": "associative: the centre takes a new group, and the bond breaks afterwards", "lowest_path_found": [{"point": "the reactants' complex", "molecules": "Si₂C₂H₁₀O + HF₂⁻ + 3 H₂O", "free_energy_at_25_C_kJ_per_mol": {"ωB97M-V": 41.4, "PBE0-D3(BJ)": 38.5, "r²SCAN-D4": 35.3, "LC-ωPBE-D3(BJ)": 43.5, "CCSD(T)": 47.9, "ωB97M-V in C-PCM": 43.6}, "energy_without_thermal_terms_by_ωB97M-V_kJ_per_mol": -30.6, "centre": "Si2", "centre's_charge": 1.41, "centre's_neighbours": [{"atoms": "Si2–O4", "group": "O(Si), which leaves", "length_ang": 1.677, "bond_order": 0.69, "charge": -1.0, "hydrogen_bonds_accepted": 1}, {"atoms": "Si2–C1", "group": "CH₃", "length_ang": 1.859, "bond_order": 0.85, "charge": -0.91, "angle_from_the_leaving_atom": 109}, {"atoms": "Si2–C3", "group": "CH₃", "length_ang": 1.855, "bond_order": 0.87, "charge": -0.91, "angle_from_the_leaving_atom": 108}, {"atoms": "Si2–H14", "group": "H", "length_ang": 1.49, "bond_order": 0.88, "charge": -0.2, "angle_from_the_leaving_atom": 106}]}, {"point": "saddle 1", "what": "Between the two ends of its descents, Si2–F6 forms.", "unstable_mode_per_cm": "70i", "that_mode_mostly_changes": ["Si2–F6"], "free_energy_at_25_C_kJ_per_mol": {"ωB97M-V": 87.4, "PBE0-D3(BJ)": 91.4, "r²SCAN-D4": 87.7, "LC-ωPBE-D3(BJ)": 92.4, "CCSD(T)": 92.7, "ωB97M-V in C-PCM": 89.1}, "energy_without_thermal_terms_by_ωB97M-V_kJ_per_mol": 26.7, "centre": "Si2", "centre's_charge": 1.37, "centre's_neighbours": [{"atoms": "Si2–O4", "group": "O(Si), which leaves", "length_ang": 1.751, "bond_order": 0.58, "charge": -0.97, "hydrogen_bonds_accepted": 1}, {"atoms": "Si2–C1", "group": "CH₃", "length_ang": 1.864, "bond_order": 0.86, "charge": -0.9, "angle_from_the_leaving_atom": 102}, {"atoms": "Si2–C3", "group": "CH₃", "length_ang": 1.863, "bond_order": 0.85, "charge": -0.89, "angle_from_the_leaving_atom": 102}, {"atoms": "Si2–F6", "group": "F", "length_ang": 2.503, "bond_order": 0.12, "charge": -0.7, "hydrogen_bonds_accepted": 2, "angle_from_the_leaving_atom": 169}, {"atoms": "Si2–H14", "group": "H", "length_ang": 1.474, "bond_order": 0.9, "charge": -0.18, "angle_from_the_leaving_atom": 97}], "other_imaginary_modes_counted_as_real_per_cm": ["90i", "17i"]}, {"point": "intermediate 1", "what": "an adduct", "molecules": "Si₂C₂H₁₀OF⁻ + HF + 3 H₂O", "free_energy_at_25_C_kJ_per_mol": {"ωB97M-V": 57.7, "PBE0-D3(BJ)": 62.4, "r²SCAN-D4": 54.5, "LC-ωPBE-D3(BJ)": 65.3, "CCSD(T)": 66.2, "ωB97M-V in C-PCM": 57.6}, "energy_without_thermal_terms_by_ωB97M-V_kJ_per_mol": -10.0, "centre": "Si2", "centre's_charge": 1.4, "centre's_neighbours": [{"atoms": "Si2–O4", "group": "O(Si), which leaves", "length_ang": 1.996, "bond_order": 0.35, "charge": -0.94, "hydrogen_bonds_accepted": 1}, {"atoms": "Si2–C1", "group": "CH₃", "length_ang": 1.877, "bond_order": 0.84, "charge": -0.89, "angle_from_the_leaving_atom": 89}, {"atoms": "Si2–C3", "group": "CH₃", "length_ang": 1.877, "bond_order": 0.84, "charge": -0.89, "angle_from_the_leaving_atom": 89}, {"atoms": "Si2–F7", "group": "F", "length_ang": 1.792, "bond_order": 0.42, "charge": -0.64, "hydrogen_bonds_accepted": 1, "angle_from_the_leaving_atom": 173}, {"atoms": "Si2–H14", "group": "H", "length_ang": 1.489, "bond_order": 0.86, "charge": -0.21, "angle_from_the_leaving_atom": 84}]}, {"point": "saddle 2", "what": "Between the two ends of its descents, Si2–O4 breaks and H21 moves from F6 to O4.", "unstable_mode_per_cm": "72i", "that_mode_mostly_changes": ["Si2–O4"], "free_energy_at_25_C_kJ_per_mol": {"ωB97M-V": 72.5, "PBE0-D3(BJ)": 76.9, "r²SCAN-D4": 69.7, "LC-ωPBE-D3(BJ)": 80.3, "CCSD(T)": 80.3, "ωB97M-V in C-PCM": 70.4}, "energy_without_thermal_terms_by_ωB97M-V_kJ_per_mol": 1.0, "centre": "Si2", "centre's_charge": 1.4, "centre's_neighbours": [{"atoms": "Si2–O4", "group": "O(Si), which leaves", "length_ang": 2.351, "bond_order": 0.19, "charge": -0.97, "hydrogen_bonds_accepted": 2}, {"atoms": "Si2–C1", "group": "CH₃", "length_ang": 1.87, "bond_order": 0.85, "charge": -0.9, "angle_from_the_leaving_atom": 85}, {"atoms": "Si2–C3", "group": "CH₃", "length_ang": 1.867, "bond_order": 0.86, "charge": -0.89, "angle_from_the_leaving_atom": 86}, {"atoms": "Si2–F7", "group": "F", "length_ang": 1.719, "bond_order": 0.5, "charge": -0.62, "hydrogen_bonds_accepted": 1, "angle_from_the_leaving_atom": 170}, {"atoms": "Si2–H14", "group": "H", "length_ang": 1.475, "bond_order": 0.89, "charge": -0.2, "angle_from_the_leaving_atom": 76}], "other_changing_bonds": [{"atoms": "O4–H21", "length_ang": 1.302, "bond_order": 0.34}, {"atoms": "F6–H21", "length_ang": 1.069, "bond_order": 0.48}]}, {"point": "the products' complex", "molecules": "SiC₂H₇F + SiH₄O + F⁻ + 3 H₂O", "free_energy_at_25_C_kJ_per_mol": {"ωB97M-V": 38.4, "PBE0-D3(BJ)": 38.9, "r²SCAN-D4": 33.1, "LC-ωPBE-D3(BJ)": 45.2, "CCSD(T)": 44.2, "ωB97M-V in C-PCM": 45.8}, "energy_without_thermal_terms_by_ωB97M-V_kJ_per_mol": -32.8, "centre": "Si2", "centre's_charge": 1.48, "centre's_neighbours": [{"atoms": "Si2–O4", "group": "OH(Si), which leaves", "length_ang": 4.458, "bond_order": 0, "charge": -0.96, "hydrogen_bonds_accepted": 0}, {"atoms": "Si2–C1", "group": "CH₃", "length_ang": 1.85, "bond_order": 0.86, "charge": -0.92}, {"atoms": "Si2–C3", "group": "CH₃", "length_ang": 1.85, "bond_order": 0.86, "charge": -0.92}, {"atoms": "Si2–F6", "group": "F", "length_ang": 1.655, "bond_order": 0.59, "charge": -0.58, "hydrogen_bonds_accepted": 1}, {"atoms": "Si2–H14", "group": "H", "length_ang": 1.485, "bond_order": 0.89, "charge": -0.19}]}], "barrier": {"at_25_C_kJ_per_mol": {"ωB97M-V": 87.4, "PBE0-D3(BJ)": 91.4, "r²SCAN-D4": 87.7, "LC-ωPBE-D3(BJ)": 92.4, "CCSD(T)": 92.7, "ωB97M-V in C-PCM": 89.1}, "range_over_the_methods_kJ_per_mol": 5.3, "that_range_as_percent_of_ωB97M-V's_barrier": 6, "by_ωB97M-V_it_runs": "from the separate reactants to saddle 1", "its_parts_by_ωB97M-V_kJ_per_mol": {"energy_in_a_vacuum": 3.1, "the_continuum": 23.6, "zero_point_energy": 7.0, "thermal_enthalpy": -0.6, "minus_T_times_entropy": 54.4}, "the_same_rise_by_the_structures'_B3LYP-D4_kJ_per_mol": 89.9}, "rates": [{"celsius": 25, "barrier_by_ωB97M-V_kJ_per_mol": 87.4, "log10_of_the_rate_per_second_with_1_mol_per_L_of_etchant": {"ωB97M-V": -2.5, "PBE0-D3(BJ)": -3.2, "r²SCAN-D4": -2.6, "LC-ωPBE-D3(BJ)": -3.4, "CCSD(T)": -3.4, "ωB97M-V in C-PCM": -2.8}, "log10_of_the_dilute_rate_constant_from_the_separate_reactants_by_ωB97M-V_L_per_mol_s": -2.5}, {"celsius": 80, "barrier_by_ωB97M-V_kJ_per_mol": 97.6, "log10_of_the_rate_per_second_with_1_mol_per_L_of_etchant": {"ωB97M-V": -1.6, "PBE0-D3(BJ)": -2.2, "r²SCAN-D4": -1.6, "LC-ωPBE-D3(BJ)": -2.3, "CCSD(T)": -2.4, "ωB97M-V in C-PCM": -1.8}}], "net_reaction": {"about": "That bond's reaction with the neutral reagent, between separate molecules in the continuum with no explicit water, each at 1 mol/L but for water, which is pure. Against eight measured equilibria, ωB97M-V's net reactions are 28 kJ/mol (109%) too favourable for the four in which HF replaces a borate's OH, and 6 (47%) off on average for the rest. Against the NBS tables (Wagman et al., J. Phys. Chem. Ref. Data 11, Suppl. 2, 1982), ωB97M-V in SMD hydrates a lone HF 14 kJ/mol (43%) too weakly, and a water 4 kJ/mol (16%) too strongly, which by itself makes the side with HF too high.", "smiles": "C[SiH](C)O[SiH3] + F >> C[SiH](C)F + O[SiH3]", "free_energy_at_25_C_kJ_per_mol": {"ωB97M-V": -33.8, "PBE0-D3(BJ)": -31.1, "r²SCAN-D4": -35.8, "LC-ωPBE-D3(BJ)": -30.5, "CCSD(T)": -30.9, "ωB97M-V in C-PCM": -30.4}, "energy_without_thermal_terms_by_ωB97M-V_kJ_per_mol": -29.7}, "other_saddles_or_held_points": {"about": "These are the structures' own B3LYP-D4 energies, with no thermal terms, above the reactants' complex. None is on the paths above.", "list": [{"between": ["the reactants' complex", "the products' complex"], "is_a_saddle": true, "energy_kJ_per_mol": 81.0, "changing_bonds_ang": ["Si–F 2.96", "O–H 1.48", "F–H 0.99"]}]}, "starts_in_the_search": 10363, "series": ["Si(CH₃)₂R–OSiH₃, in which what changes is the group R on the centre", "SiH(CH₃)₂–OSiH₃ with each etchant"], "structures_ang": {"the separate cluster": ["C -0.724 -1.777 -0.343", "Si -0.643 -0.204 0.646", "C 0.834 -0.171 1.776", "O -0.582 1.098 -0.388", "Si 0.259 1.811 -1.601", "H -0.810 -2.647 0.330", "H 0.189 -1.904 -0.949", "H -1.593 -1.780 -1.022", "H -1.894 -0.024 1.430", "H 0.782 -1.007 2.495", "H 1.769 -0.274 1.200", "H 0.881 0.771 2.347", "H 1.596 2.244 -1.122", "H -0.504 2.995 -2.063", "H 0.440 0.869 -2.735"], "the reactants' complex": ["C 1.876 1.727 0.149", "Si 1.539 0.243 1.217", "C 0.256 0.562 2.518", "O 0.990 -1.018 0.257", "Si 1.604 -1.966 -0.950", "F -3.128 0.565 0.968", "F -2.159 2.126 -0.388", "O -1.919 -1.587 -2.241", "O -1.778 -1.726 0.577", "O -0.853 1.004 -2.412", "H 2.321 2.537 0.752", "H 2.577 1.481 -0.665", "H 0.942 2.105 -0.298", "H 2.810 -0.225 1.839", "H 0.048 -0.347 3.105", "H 0.611 1.345 3.208", "H -0.685 0.906 2.062", "H 1.548 -1.249 -2.246", "H 3.017 -2.305 -0.645", "H 0.793 -3.200 -1.020", "H -2.649 1.346 0.300", "H -1.922 -1.721 -1.267", "H -1.524 -0.693 -2.347", "H -0.836 -1.468 0.591", "H -2.269 -0.894 0.771", "H 0.089 1.005 -2.186", "H -1.300 1.447 -1.648"], "saddle 1": ["C 0.993 1.306 0.363", "Si -0.186 0.364 -0.731", "C -1.453 -0.687 0.142", "O -1.184 1.648 -1.382", "Si -1.825 3.025 -0.716", "F 1.344 -1.564 -0.278", "F -1.830 1.230 -3.748", "O 1.442 -2.020 2.217", "O 3.572 -0.664 -1.198", "O -0.840 -3.332 2.997", "H 1.619 0.637 0.966", "H 1.650 1.951 -0.244", "H 0.429 1.958 1.052", "H 0.329 -0.135 -2.019", "H -2.078 -0.046 0.786", "H -2.119 -1.168 -0.594", "H -0.992 -1.467 0.761", "H -2.914 3.482 -1.609", "H -2.363 2.739 0.636", "H -0.790 4.081 -0.612", "H 1.424 -1.848 1.222", "H 2.236 -2.552 2.371", "H -0.021 -2.864 2.696", "H 3.935 -1.361 -1.762", "H 2.707 -1.034 -0.854", "H -1.515 -3.073 2.352", "H -1.572 1.393 -2.814"], "intermediate 1": ["C 0.318 -0.059 -1.699", "Si -0.338 1.109 -0.385", "C -0.089 0.735 1.437", "O -2.029 0.049 -0.334", "Si -3.505 0.685 -0.683", "F -1.792 -2.203 0.286", "F 1.057 2.229 -0.495", "O 2.764 -1.366 1.158", "O 3.410 1.010 -0.090", "O 0.762 -3.185 0.401", "H -0.230 0.105 -2.643", "H 1.390 0.091 -1.898", "H 0.158 -1.108 -1.409", "H -1.226 2.237 -0.783", "H -0.870 1.240 2.028", "H 0.892 1.070 1.805", "H -0.184 -0.345 1.629", "H -4.522 -0.389 -0.548", "H -3.550 1.217 -2.069", "H -3.851 1.792 0.247", "H -1.912 -1.131 -0.010", "H 2.970 -0.508 0.711", "H 2.577 -1.122 2.077", "H 3.947 1.555 0.505", "H 2.581 1.524 -0.232", "H -0.123 -2.764 0.368", "H 1.394 -2.469 0.627"], "saddle 2": ["C -1.659 0.039 -0.293", "Si -0.033 0.008 -1.217", "C 0.398 1.491 -2.266", "O 0.797 1.244 0.602", "Si 0.093 2.531 1.319", "F 3.135 1.303 0.215", "F -0.445 -1.103 -2.462", "O -0.590 -3.073 1.388", "O -0.621 -3.698 -1.334", "O 0.846 -0.904 2.273", "H -2.023 1.071 -0.170", "H -2.428 -0.526 -0.843", "H -1.559 -0.403 0.710", "H 1.070 -0.816 -0.689", "H -0.077 1.407 -3.257", "H 0.065 2.429 -1.799", "H 1.488 1.558 -2.415", "H -0.851 2.101 2.387", "H -0.678 3.363 0.354", "H 1.120 3.411 1.948", "H 2.080 1.284 0.384", "H -0.072 -2.278 1.674", "H -1.501 -2.881 1.656", "H -0.579 -2.847 -1.807", "H -0.596 -3.450 -0.381", "H 0.836 -0.127 1.653", "H 1.783 -1.132 2.370"], "the products' complex": ["C -2.613 -0.979 -1.062", "Si -1.258 -0.241 -2.083", "C 0.447 -0.548 -1.432", "O -0.908 -0.907 2.311", "Si -0.125 -2.308 1.965", "F -1.488 1.399 -2.079", "F 0.203 1.296 1.870", "O 2.711 0.747 1.455", "O -0.088 2.983 -0.094", "O 2.616 2.521 -0.743", "H -3.604 -0.702 -1.456", "H -2.530 -2.078 -1.076", "H -2.539 -0.645 -0.015", "H -1.378 -0.617 -3.513", "H 0.541 -0.174 -0.401", "H 1.207 -0.048 -2.053", "H 0.656 -1.630 -1.431", "H 1.338 -2.084 1.816", "H -0.361 -3.268 3.074", "H -0.632 -2.924 0.712", "H -0.465 -0.015 2.111", "H 2.744 -0.196 1.235", "H 1.748 0.928 1.648", "H -0.626 2.540 -0.772", "H -0.035 2.331 0.659", "H 1.669 2.756 -0.615", "H 2.772 1.861 -0.032"]}, "run_times": ["search by a learned potential (OrbMol-v2) plus a model of solvation (27 atoms): 566 s on 32 vCPUs (AMD EPYC).", "convergence of saddles, with the descents to their ends, by B3LYP-D4 in C-PCM water, in PySCF, 4 runs (27 atoms): 335 to 933 s each on 8 vCPUs (AMD EPYC).", "relaxation of the lowest candidates by B3LYP-D4 in C-PCM water, in PySCF, 3 runs (27 atoms): 349 to 459 s each on 8 vCPUs (AMD EPYC, Intel Xeon).", "vibrations by B3LYP-D4 in C-PCM water, in PySCF, 5 runs (27 atoms): 619 to 903 s each on 16 vCPUs (AMD EPYC, Intel Xeon).", "def2-TZVPD single points in PySCF, in four functionals in SMD water, and in ωB97M-V also in C-PCM and a vacuum, 11 runs (2 to 27 atoms): 11 to 966 s each on 4 vCPUs (AMD EPYC, Intel Xeon).", "search by a learned potential (OrbMol-v2) plus a model of solvation, 3 runs (11 to 15 atoms): 14 to 333 s each on 16 vCPUs (AMD EPYC).", "relaxation of the lowest candidates by B3LYP-D4 in C-PCM water, in PySCF, 5 runs (2 to 15 atoms): 12 to 148 s each on 4 vCPUs (AMD EPYC).", "vibrations by B3LYP-D4 in C-PCM water, in PySCF, 5 runs (2 to 15 atoms): 7 to 272 s each on 4 vCPUs (AMD EPYC).", "search by a learned potential (OrbMol-v2) plus a model of solvation, 2 runs (2 to 6 atoms): 11 to 18 s each on 4 vCPUs (AMD EPYC)."]}